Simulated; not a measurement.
{"formula": "NpBr4", "space_group": "C2/m", "property": "refractive index and optical absorption", "method": {"name": "r²SCAN+rVV10 by independent particles, moved to HSE06's gap, without excitons, local fields, phonons or spin–orbit coupling", "program": "dft", "known_error": "We have no test on magnets, and in our tests on 54 other crystals with direct gaps over 1.2 eV, it missed the refractive index measured below the gap by 3% on average."}, "notes": ["Spin–orbit coupling, which is left out, splits a partly filled f shell, and may change the gap and this spectrum markedly.", "The onsets share the error of HSE06's gap. We have no test on such magnets, and in our tests on four magnetic dioxides of actinides HSE06 missed the measured gap by 0.3 eV on average.", "The remaining notes are on the crystal's structure and ground state.", "A partly filled 5f shell has several states in r²SCAN, and a calculation can end in one that is up to 0.1 eV per atom above the lowest, with another gap and another ranking of the magnetic orders.", "The ground state's moments on neptunium are the spins alone, without the orbital moments that spin–orbit coupling brings. The real moments on neptunium, and their order, may be quite different, or they may vanish.", "r²SCAN puts the filled 5f levels of neptunium too high and the empty ones too low, so the real gap may be much wider than r²SCAN's, as it was by 1.5 to 2 eV in our tests of three dioxides.", "With spin–orbit coupling a gap in r²SCAN+rVV10 is usually too narrow, so it needn't be nearer the real one than the gap without.", "r²SCAN+rVV10 can choose the wrong magnetic order, or give one to a crystal that really has none."], "caution": "Some of these results are doubtful; see the notes after them.", "structure": {"cell": {"a": 11.186, "b": 8.754, "c": 6.936, "beta": 98.47}, "sites": [["Np", "4i", 0.1955, 0, 0.4464], ["Br", "4i", 0.0603, 0, 0.7574], ["Br", "4i", 0.3346, 0, 0.1696], ["Br", "8j", 0.1389, 0.3063, 0.3108]], "relaxed_in": "r²SCAN+rVV10", "starting_structure": "a calculated one, made by putting other elements into a structure from the Materials Project or the Crystallography Open Database and relaxing it with the learned potential PET-OMat"}, "values": {"refractive_index_at_long_wavelengths": 2.09, "electronic_permittivity": 4.37, "refractive_index_at_589_nm": 2.29, "refractive_index_at_589_nm_by_polarisation": {"at 34° from c": 2.17, "along b": 2.34, "at 26° from a": 2.36}, "birefringence_at_long_wavelengths": 0.131, "birefringence_at_589_nm": 0.186, "abbe_number": null, "onset_of_direct_absorption_at_1_per_μm_eV": 2.27, "onset_above_band_gap_eV": 0.19, "onset_of_direct_absorption_at_10_per_μm_eV": 2.81, "direct_absorption_at_589_nm_per_μm": 0, "efficiency_of_an_ideal_solar_cell_0.5_μm_thick_by_direct_absorption_percent": 15.8}, "ground_state": {"method": "r²SCAN+rVV10", "program": "dft", "energy_above_hull_meV_per_atom": 10, "magnetic_order": "ferromagnetic", "kind_of_order_is_decided_in_this_method": false}, "notes_on_the_results": {"notes": ["Every transition is moved up by 1.15 eV, which makes the least direct gap 2.15 eV, as in HSE06. The band gap in HSE06 is 2.08 eV, and without phonons nothing is absorbed between the two.", "The transition across r²SCAN+rVV10's least direct gap, at Γ, is forbidden or nearly so: its Kane energy 2|p|²/m is under 0.01 eV. No transition at that point up to 3.0 eV higher has a mean Kane energy of 1 eV.", "Some polarisation reaches 1 per μm at 2.24 eV, and at 2.37 eV all of them do, a spread of 0.13 eV. The first polarisation lies nearly perpendicular to the bc plane and the last at 3° from c, 90° apart.", "Up to 9 eV, the mean ε₂, smoothed by 0.1 eV, has peaks of 2.5 at 4.2 eV, 2.8 at 5.4 eV and 3.3 at 7.2 eV.", "The mean index rises by 0.1678 from 656 to 486 nm, for an Abbe number of 7.7, which doesn't count, since the crystal absorbs at or near those wavelengths.", "Sunlight (AM1.5G) offers 12.8 mA/cm² above the band gap of 2.08 eV, of which a film 500 nm thick on a mirror, with no reflection at its front, absorbs 9.7 by direct transitions. With only the radiative loss of a perfect absorber with that gap, a film's efficiency would be 15.8%. That is as uncertain as the absorption near the edge.", "The shift exceeds the gap that it corrects, so the strength of the absorption near the edge is uncertain. Where that absorption is strong, the index is uncertain too, even at long wavelengths. In a magnet one shift for all transitions is crude, and those within an ion's own shell, which colour many such crystals, are missing. Local fields would lower the index and the absorption most for light polarised perpendicular to its layers. In our tests on four layered semiconductors, that index less the one within the layers was 0.2 to 0.6 too high, so a large birefringence may be half the real one, and a small one many times too small or of the wrong sign. With Np, spin–orbit coupling could lower the edge by anything from almost nothing to about 1.2 eV, and no value from this spectrum is corrected for that. If p, d or f levels of Np form a band edge, spin–orbit coupling mixes them, which can brighten a weak or forbidden transition, though not one that parity forbids, and can shrink the spread between polarisations. r²SCAN+rVV10 misplaces the f levels of Np, so the transitions from or to them are unreliable.", "The remaining notes are on the crystal's structure and ground state.", "The crystal lies 10 meV per atom above another structure of this formula, one built by analogy with a form of ThBr₄, in space group I4_1/a.", "The magnetic order is undecided, since the lowest states are too close to rank with confidence.", "The magnetic order is in doubt, since the runs that ranked the orders may have filled the orbitals differently."]}, "run_times": {"this_property": ["HSE06 single point with band energies, 2 runs (10 atoms, 3×3×3 k-mesh, bands at 5 k-points, spin-polarised): 2.5 to 4.0 min each on 16 vCPUs.", "PBEsol+U single point, 2 runs (10 atoms, 9 k-points, spin-polarised): 9 to 11 s each on 4 vCPUs (AMD EPYC).", "PBEsol+U search for the lowest filling of the orbitals (10 atoms, 9 k-points, spin-polarised, light settings): 1.7 min on 4 vCPUs (AMD EPYC).", "r²SCAN+rVV10 single point with independent-particle optics, 2 runs (10 atoms, 135 k-points, spin-polarised): 56 s (1 k-point for the optics, 41 empty bands) and 10 min (82 empty bands, k·p interpolation between the k-points) on 16 vCPUs.", "Together these used 4.8 vCPU-hours."]}}